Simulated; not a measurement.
{"formula": "TeO2", "space_group": "Ima2", "property": "second-order optical susceptibility", "method": {"name": "r²SCAN perturbation theory to third order, for the electrons at low frequency with the ions held", "program": "The DFT code, with our own scripts for the figures over directions", "known_error": "In our tests on 17 crystals with gaps over 1.5 eV in r²SCAN, a main entry was typically 15% from the one measured with infrared light and at worst 3 times it, in NaNO₂, and small entries were far rougher."}, "notes": ["The response has local fields but no excitons, and keeps r²SCAN's own gap, which is about 3.4 eV on its k-mesh, though a mesh can miss the band edges.", "d is half of χ⁽²⁾, in Voigt's notation with x, y and z along a, b and c. Symmetry, and Kleinman's at low frequency, gives the entries that aren't listed, and all change sign in the inverted crystal.", "A powder's d is Kurtz and Perry's root mean square over orientations, which ignores phase matching. The largest d is a size, without its sign.", "The values leave out spin–orbit coupling.", "The remaining notes are on the crystal's structure and ground state.", "The gap in r²SCAN is typically 20 to 30% too narrow, by our tests.", "With spin–orbit coupling a gap in r²SCAN is usually too narrow, so it needn't be nearer the real one than the gap without."], "structure": {"cell": {"a": 6.885, "b": 13.096, "c": 4.502}, "sites": [["Te", "4b", 0.25, 0.127, 0], ["Te", "4b", 0.25, 0.6437, 0.2071], ["O", "4b", 0.25, 0.5146, 0.517], ["O", "4b", 0.25, 0.7048, 0.5908], ["O", "8c", 0.0556, 0.148, 0.7104]], "relaxed_in": "r²SCAN", "starting_structure": "a calculated one from the Alexandria database"}, "values": {"powder_d_pm_per_V": 5.56, "largest_d_with_pump_and_harmonic_polarised_alike_pm_per_V": 10.0, "light_polarised_for_that_d": "at θ = 55° from z and φ = 0° from x", "d_pm_per_V": {"d31": -8.74, "d32": 1.49, "d33": 0.46}, "refractive_indices_for_light_polarised": {"along a": 2.273, "along b": 2.157, "along c": 1.899}, "miller_ratio_pm_per_V": 0.133}, "measured": ["Measured on TeO2 (P41212): refractive index 2.27 (at 633 nm, in the basal plane, 298 K).", "Measured on TeO2 (P41212): refractive index 2.43 (at 589 nm, along c).", "Measured on TeO2 (paratellurite, P41212): refractive index 2.2005 (at 1064.2 nm, in the basal plane, 298 K).", "Measured on TeO2 (paratellurite, P41212): refractive index 2.317 (single crystal, at 1550 nm, along c).", "Measured on TeO2 (phase not stated): refractive index 2.18 (in the basal plane, n_infinity, electronic long-wavelength limit).", "Measured on TeO2 (paratellurite, P41212): refractive index 2.3373 (at 1152 nm, along c, 298 K)."], "ground_state": {"method": "r²SCAN", "program": "dft", "energy_above_hull_meV_per_atom": 35, "magnetic_order": "none"}, "notes_on_the_results": {"notes": ["Miller's ratio is the powder's d over the cube of the mean linear susceptibility. The run bounds its own numerical error at 0.01 pm/V in an entry of d.", "The remaining notes are on the crystal's structure and ground state.", "The crystal lies 35 meV per atom above another structure of this formula, a measured one (COD 1520934) in space group P2_12_12_1.", "Another structure of this formula, a measured one (COD 1530871) in space group P4_32_12, lies 34 meV per atom below the crystal."]}, "run_times": {"this_property": ["r²SCAN DFPT Raman tensors and χ⁽²⁾ with their ground state (12 atoms, 16 k-points, 500-point k-mesh for the density and further k-points of its own for the field's response): 2.2 min on 16 vCPUs (AMD EPYC)."]}}